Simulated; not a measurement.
{"formula": "NdTm3S6", "space_group": "P2_1/m", "property": "electronic permittivity and Born charges", "method": {"name": "HSE06 perturbation theory, with the ions held, on the structure from r²SCAN", "program": "our DFT code", "known_error": "In our tests of HSE06 on 19 crystals without moments, the electronic permittivity was typically 2% from the measured one, and at worst 35% too low, but no tested crystal had 4f in the core."}, "notes": ["The indices and the reflectance, at normal incidence, hold well below the gap and above the vibrations, and the polarisability is by Clausius and Mossotti's relation. A single permittivity is a mean over directions, and the single index and the reflectance follow from the mean electronic permittivity. The principal indices are listed lowest first, and the birefringence is their spread.", "Tensors have x along a and y in the plane of a and b, and a Born tensor is that of the atom at its site's listed position, with a row for each direction of the field. An element's sites are numbered in the structure's order.", "The structure's stability wasn't tested in HSE06.", "The remaining notes are on the crystal's structure and ground state.", "Nd and Tm are calculated as trivalent, with their 4f electrons held in the core, so those moments and levels are left out. Their PAW files are pslibrary's, regenerated with an added f projector that was set by agreement with VASP.", "Tm's empty 4f level may really lie below the conduction band, and narrow the gap.", "The gap in r²SCAN is typically 20 to 30% too narrow, by our tests."], "caution": "Some of these results are doubtful; see the notes after them.", "values": {"electronic_permittivity": 6.04, "refractive_index": 2.46, "principal_refractive_indices": [2.436, 2.467, 2.472], "birefringence": 0.036, "reflectance_below_the_gap": 0.178, "electronic_polarisability_Å3_per_formula_unit": 34.3, "electronic_permittivity_tensor": [[5.95, 0, -0.05], [0, 6.09, 0], [-0.05, 0, 6.09]], "born_charges_e": [{"site": "Nd", "mean": 3.86, "tensor": [[3.75, 0, -0.16], [0, 3.99, 0], [-0.33, 0, 3.84]]}, {"site": "Tm1", "mean": 3.82, "tensor": [[3.78, 0, -0.26], [0, 4.22, 0], [-0.08, 0, 3.48]]}, {"site": "Tm2", "mean": 3.87, "tensor": [[3.06, 0, 0.32], [0, 4.1, 0], [0.12, 0, 4.45]]}, {"site": "Tm3", "mean": 3.71, "tensor": [[3.87, 0, 0.09], [0, 3.57, 0], [0.36, 0, 3.67]]}, {"site": "S1", "mean": -2.51, "tensor": [[-2.32, 0, -0.32], [0, -2.92, 0], [-0.33, 0, -2.29]]}, {"site": "S2", "mean": -2.63, "tensor": [[-3.13, 0, -0.04], [0, -2.33, 0], [-0.02, 0, -2.44]]}, {"site": "S3", "mean": -2.44, "tensor": [[-2.56, 0, 0.41], [0, -2.25, 0], [0.24, 0, -2.51]]}, {"site": "S4", "mean": -2.59, "tensor": [[-2.73, 0, -0.44], [0, -2.99, 0], [-0.23, 0, -2.06]]}, {"site": "S5", "mean": -2.51, "tensor": [[-1.84, 0, 0.2], [0, -2.5, 0], [0.23, 0, -3.19]]}, {"site": "S6", "mean": -2.58, "tensor": [[-1.9, 0, 0.19], [0, -2.88, 0], [0.02, 0, -2.96]]}]}, "structure": {"cell": {"a": 10.956, "b": 3.937, "c": 11.219, "beta": 108.9}, "sites": [["Nd", "2e", 0.0495, 0.25, 0.1957], ["Tm", "2e", 0.1614, 0.25, 0.5871], ["Tm", "2e", 0.4419, 0.25, 0.333], ["Tm", "2e", 0.6798, 0.25, 0.0017], ["S", "2e", 0.1193, 0.25, 0.9637], ["S", "2e", 0.394, 0.25, 0.558], ["S", "2e", 0.4775, 0.25, 0.1118], ["S", "2e", 0.7332, 0.25, 0.7714], ["S", "2e", 0.8019, 0.25, 0.2513], ["S", "2e", 0.9183, 0.25, 0.5925]], "relaxed_in": "r²SCAN", "starting_structure": "a calculated one from the Materials Project"}, "ground_state": {"method": "r²SCAN", "program": "our DFT code", "energy_above_hull_meV_per_atom": 0, "magnetic_order_without_4f_moments": "none"}, "notes_on_the_results": {"notes": ["The field's k-mesh was a little too coarse. So HSE06's response is corrected by two thirds of the change that r²SCAN shows from that mesh to a converged one, since HSE06's electronic permittivity changed by about that share in our tests. Uncorrected, the mean electronic permittivity is 5.97.", "Where the gap without exact exchange is narrow or closed, as it is here, HSE06's electronic permittivity can be far off."]}, "run_times": {"this_property": ["Our DFT code, HSE06 single point (20 atoms, 18 k-points): 3.2 min on 16 vCPUs (AMD EPYC).", "Our DFT code, HSE06 DFPT permittivity and Born charges with their ground state (20 atoms, 18 k-points): 17 min on 32 vCPUs (AMD EPYC).", "Our DFT code, r²SCAN DFPT permittivity and Born charges with their ground state, 2 runs (20 atoms): 65 s (18 k-points) and 8.3 min (48 k-points, 336-point k-mesh for the field's response in a reduced basis) on 16 vCPUs (AMD EPYC).", "Together these used 13 vCPU-hours."]}}